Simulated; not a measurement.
{"formula": "C8H9NS", "space_group": "P2_1/c", "property": "orbital make-up of the electronic states", "method": {"name": "r²SCAN+rVV10, with Löwdin's projections of the states", "program": "our DFT code", "known_error": "In our tests on 61 crystals, our DFT code and VASP agreed within 0.05 eV on a centre and 1 point on a share nine times in ten, but another choice of orbitals often changes a share by 10 to 60% of itself, and typically moves a centre by 0.1 eV, or by 0.3 for an early metal's d and 0.7 for a metal's p."}, "notes": ["Our DFT code projects the states on free atoms' orbitals, made orthogonal by Löwdin's method, and our own script averages over energy, so counts and shares are approximate.", "A shell's centre is the mean energy of the middle 80% of its filled states, over all its element's atoms, and its marks are the means around their 10% and 90% points. Its count includes its share of the bonds, so a formally empty shell has one too.", "Energies are from the valence-band top, and states are counted down to −12 eV. A shell may have gaps between its marks, so its centre is a mean and needn't be a level. Weight in a distant band can pull a mark far out, and the centre too.", "The shares of the highest filled and the lowest empty state are means over any states that are degenerate with them. Those within 0.3 eV can differ, since a flatter band nearby can outweigh that state.", "The rest of the states lies in shells that aren't named, such as most elements' outer s, or in no orbital, as between the atoms.", "The remaining notes are on the crystal's structure and ground state.", "In a crystal of molecules, the gap in r²SCAN+rVV10 was typically 35 to 45% narrower than by G₀W₀ in our tests."], "caution": "Some of these results are doubtful; see the notes after them.", "values": {"filled_shells": {"C 2p": {"electrons_per_atom": 2.8, "centre_eV": -4.84, "lower_mark_eV": -9.3, "upper_mark_eV": -1.3}, "H 1s": {"electrons_per_atom": 0.6, "centre_eV": -5.84, "lower_mark_eV": -9.8, "upper_mark_eV": -3.2}, "N 2p": {"electrons_per_atom": 3.9, "centre_eV": -6.46, "lower_mark_eV": -10.1, "upper_mark_eV": -1.3}, "S 3p": {"electrons_per_atom": 4.4, "centre_eV": -1.3, "lower_mark_eV": -4.9, "upper_mark_eV": -0.1}}, "shares_within_0.3_eV_of_the_valence_band_top_percent": {"S 3p": 79, "C 2p": 15, "N 2p": 2, "H 1s": 1, "the rest": 2}, "shares_within_0.3_eV_of_the_conduction_band_bottom_percent": {"C 2p": 58, "N 2p": 16, "S 3p": 16, "H 1s": 2, "the rest": 8}, "shares_of_the_highest_filled_state_percent": {"S 3p": 82, "C 2p": 14, "N 2p": 2, "H 1s": 1, "the rest": 1}, "shares_of_the_lowest_empty_state_percent": {"C 2p": 62, "N 2p": 14, "S 3p": 13, "H 1s": 2, "the rest": 9}}, "structure": {"cell": {"a": 7.054, "b": 10.783, "c": 9.635, "beta": 95.25}, "sites": [["C", "4e", 0.036, 0.0314, 0.186], ["C", "4e", 0.0747, 0.6937, 0.1145], ["C", "4e", 0.1104, 0.1458, 0.3972], ["C", "4e", 0.1455, 0.5828, 0.3285], ["C", "4e", 0.1675, 0.061, 0.2985], ["C", "4e", 0.202, 0.6636, 0.2278], ["C", "4e", 0.2452, 0.1944, 0.5122], ["C", "4e", 0.3578, -0.0018, 0.3141], ["H", "4e", 0.0774, 0.5346, 0.6095], ["H", "4e", 0.1168, 0.7563, 0.0346], ["H", "4e", 0.1151, 0.0931, 0.6536], ["H", "4e", 0.2455, 0.5569, 0.4159], ["H", "4e", 0.2978, 0.1867, 0.7258], ["H", "4e", 0.3444, 0.7022, 0.2374], ["H", "4e", 0.3482, 0.5906, 0.8687], ["H", "4e", 0.4078, 0.5211, 0.7124], ["H", "4e", 0.4651, 0.054, 0.3738], ["N", "4e", 0.2175, 0.1563, 0.6388], ["S", "4e", 0.4125, 0.203, 0.9775]], "relaxed_in": "r²SCAN+rVV10", "starting_structure": "a measured one from the Crystallography Open Database"}, "ground_state": {"method": "r²SCAN+rVV10", "program": "our DFT code", "energy_above_hull_meV_per_atom": 137, "magnetic_order": "none"}, "notes_on_the_results": {"notes": ["What a shell has below the lowest energy that is counted, as in the 2s bands of N, O and F, is left out, so its count can be short. That limit may run through a band here, so the marks and centres of N 2p may depend on it."]}, "run_times": {"this_property": ["Our DFT code, r²SCAN+rVV10 single point with density of states (76 atoms, 36 k-points, 288-point k-mesh for the density of states): 2.4 min on 16 vCPUs (AMD EPYC)."]}}